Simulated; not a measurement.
{"formula": "NbCl4F", "space_group": "P-1", "property": "effective masses", "method": {"name": "r²SCAN+rVV10 without spin–orbit coupling or phonons, as the bare bands' conductivity masses, averaged over each edge's carriers at 300 K", "program": "The DFT code and BoltzTraP2 26.3.1"}, "notes": ["A carrier's mass is the harmonic mean over directions.", "The distance to the next band is the least at one k-point, among the states within 0.1 eV of the edge.", "Coordinates of k are in the reciprocal axes of the conventional cell.", "The remaining notes are on the crystal's structure and ground state.", "In a crystal of molecules, the gap in r²SCAN+rVV10 was typically 35 to 45% narrower than by G₀W₀ in our tests."], "values": {"electron_mass_mₑ": 8.7, "electron_masses_by_direction_mₑ": {"at 10° from [1−1−1]": 3.9, "at 16° from [01−1]": 21, "at 16° from a": 26}, "electron_density_of_states_mass_mₑ": 7.9, "effective_density_of_conduction_states_at_300_K_per_cm3": 5.6e+20, "conduction_bottom_at": "zone-boundary point k = (0.5, 0, 0.5)", "distance_to_the_next_conduction_band_eV": 0.05, "hole_mass_mₑ": 9.9, "hole_masses_by_direction_mₑ": {"at 14° from the normal to the bc plane": 7.3, "at 16° from [01−1]": 10, "at 19° from [011]": 14}, "hole_density_of_states_mass_mₑ": 13, "effective_density_of_valence_states_at_300_K_per_cm3": 1.1e+21, "valence_top_at": "near k = (0.44, −0.09, 0.18)", "distance_to_the_next_valence_band_eV": 0.0}, "structure": {"cell": {"a": 8.148, "b": 8.935, "c": 9.76, "alpha": 76.66, "beta": 67.78, "gamma": 69.58}, "sites": [["Nb", "2i", 0.0242, 0.2914, 0.2749], ["Nb", "2i", 0.2441, 0.23, 0.8247], ["Cl", "2i", 0.0367, 0.807, 0.1392], ["Cl", "2i", 0.1105, 0.645, 0.4885], ["Cl", "2i", 0.1747, 0.0297, 0.3236], ["Cl", "2i", 0.2303, 0.7571, 0.7375], ["Cl", "2i", 0.2775, 0.383, 0.219], ["Cl", "2i", 0.3549, 0.2144, 0.576], ["Cl", "2i", 0.377, 0.9734, 0.9023], ["Cl", "2i", 0.4683, 0.3321, 0.826], ["F", "2i", 0.0997, 0.472, 0.7974], ["F", "2i", 0.1231, 0.2764, 0.0471]], "relaxed_in": "r²SCAN+rVV10", "starting_structure": "a measured one from the Crystallography Open Database"}, "ground_state": {"method": "r²SCAN+rVV10", "program": "dft", "energy_above_hull_meV_per_atom": 0, "magnetic_order": "none"}, "notes_on_the_results": {"notes": ["The remaining notes are on the crystal's structure and ground state.", "Its volume ends 5% smaller than in the measured structure from which it began. The calculation leaves out thermal and zero-point expansion."], "on_the_method": {"known_error": "We have no test on crystals of molecules or on bands as narrow as its electrons' and holes', whose masses depend strongly on the functional, and whose real carriers often hop as small polarons."}}, "run_times": {"this_property": ["r²SCAN+rVV10 single point with band energies, 6 runs (24 atoms, 18 k-points): from 5 s (bands at 1 k-point) to 76 s (bands at 320 k-points) on 16 vCPUs (Intel Xeon), summing to 3.9 min.", "BoltzTraP2, band interpolation and Boltzmann transport (24 atoms, 23 bands, 334 irreducible k-points): 12 s on 4 vCPUs (AMD EPYC).", "Together these used 63 vCPU-minutes."]}}